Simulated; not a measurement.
{"formula": "Mg8Sn4Bi", "space_group": "Pm-3m", "property": "Mössbauer parameters", "of": {"nucleus": "119Sn"}, "method": {"name": "r²SCAN", "program": "dft", "known_error": "In our tests its isomer shifts missed 27 measured ones by 0.12 mm/s on average, and its splittings were typically a quarter off, and too large for tin(II)."}, "notes": ["The parameters are for atoms at rest. Velocities are for the γ ray of 23.87 keV. A site's number counts its element's sites in the structure's order.", "The isomer shift is against CaSnO₃ or SnO₂, from the density at the nucleus by a straight line that is fitted to the measured shifts of 27 sites. How well it ranks similar crystals hasn't been tested.", "Spin–orbit coupling is left out, which can move the gradients at and beside Sn and Bi. In our tests it moved some heavy elements' by next to nothing, and Bi's in Bi₂Se₃ by over half.", "The remaining notes are on the crystal's structure and ground state.", "r²SCAN puts grey tin, the reference for Sn, about 0.1 eV per atom too far below white tin, the metal (against the real difference in Mehl et al., arXiv:2010.07168). So a metal's formation energy can be about 0.1 eV too high for each Sn atom, as our fit to measured intermetallics also finds, with a wide scatter. That changes its energy above the hull only where elemental Sn is a competing phase."], "caution": "Some of these results are doubtful; see the notes after them.", "values": {"sites": {"Sn1": {"isomer_shift_mm_per_s": 1.81, "quadrupole_splitting_mm_per_s": 0}, "Sn2": {"isomer_shift_mm_per_s": 2.02, "quadrupole_splitting_mm_per_s": null}}, "mean_isomer_shift_mm_per_s": 1.97}, "structure": {"cell": {"a": 6.969}, "sites": [["Mg", "8g", 0.2434, 0.2434, 0.2434], ["Sn", "1a", 0, 0, 0], ["Sn", "3c", 0, 0.5, 0.5], ["Bi", "1b", 0.5, 0.5, 0.5]], "relaxed_in": "r²SCAN", "starting_structure": "a calculated one from the Alexandria database"}, "ground_state": {"method": "r²SCAN", "program": "dft", "energy_above_hull_meV_per_atom": 129, "magnetic_order": "none"}, "notes_on_the_results": {"notes": ["At Sn2 the quadrupole splitting comes out as 1.02 mm/s in size. That isn't given as a value, since a coarser mesh of k-points changes it by 0.26 mm/s.", "By Löwdin's projections, Sn1's valence shell holds 1.70 s and 4.53 p electrons. These counts move charge from anions to cations, so they compare only between sites with like neighbours, and to about 0.03 electron. In a few test crystals an s electron was worth about +3.6 mm/s of shift, and a p electron −0.4."]}, "run_times": {"this_property": ["r²SCAN single point with electric field gradients, 2 runs (13 atoms): 18 s (256 k-points) and 32 s (9×9×9 k-mesh) on 4 vCPUs (Intel Xeon).", "r²SCAN single point (13 atoms, 256 k-points): 20 s on 4 vCPUs (Intel Xeon).", "Together these used 4.7 vCPU-minutes."]}}